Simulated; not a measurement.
{"formula": "Sc4Pt2In", "space_group": "P6_3/mmc", "property": "Bader charges", "method": {"name": "r²SCAN, with Bader's analysis of the density", "program": "our DFT code", "known_error": "In our tests on over 100 crystals, our DFT code's and VASP's mean charges of an element differed by 0.01 e in the median, and by about 0.3 e at most, in perchlorates, where our DFT code's match a calculation with all the electrons."}, "notes": ["Sites are numbered by element in the order of the structure's list, and are given only where an element's atoms differ by 0.05 e or more.", "A Bader charge is not an oxidation state: in a salt it's usually smaller, and in an alloy it also counts how the atoms share the space.", "Our own script averages the atoms' charges, and gives any maximum of the density on a bond between two like atoms of a non-metal or metalloid to those atoms.", "Electrons between the atoms, as in an electride, count as an atom's unless the density has a maximum there.", "The values leave out spin–orbit coupling."], "structure": {"cell": {"a": 4.776, "c": 14.316}, "sites": [["Sc", "2a", 0, 0, 0], ["Sc", "2c", "1/3", "2/3", 0.25], ["Sc", "4f", "1/3", "2/3", 0.6292], ["Pt", "4f", "1/3", "2/3", 0.0591], ["In", "2b", 0, 0, 0.25]], "relaxed_in": "r²SCAN", "starting_structure": "a calculated one from the Alexandria database"}, "values": {"mean_charges_e": {"Sc": 1.52, "Pt": -2.17, "In": -1.76}, "charges_of_unlike_sites_e": {"Sc1": 1.64, "Sc2": 1.38, "Sc3": 1.54}, "mean_basin_volumes_Å3": {"Sc": 11.8, "Pt": 30.2, "In": 33.9}}, "ground_state": {"method": "r²SCAN", "program": "our DFT code", "energy_above_hull_meV_per_atom": 79, "magnetic_order": "none"}, "run_times": {"this_property": ["Our DFT code, r²SCAN single point with Bader charges (14 atoms, 484 k-points): 47 s on 4 vCPUs (Intel Xeon)."]}}